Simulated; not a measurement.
{"formula": "AgAuF4", "space_group": "Fddd", "property": "spin–orbit splittings at the band edges", "method": {"name": "r²SCAN with spin–orbit coupling", "program": "dft", "known_error": "In our tests on 11 semiconductors with no atom heavier than tellurium, r²SCAN's split-off energies were typically 5% under the measured ones (in Carrier and Wei, arXiv:cond-mat/0403409), while its gaps are usually too narrow, and its spin splittings have had only one test against measurement (Sakano et al., arXiv:1205.3005)."}, "notes": ["The bands, and so the gap, were made self-consistent with spin–orbit coupling, with no atom moved.", "The crystal has an inversion, which with time reversal keeps every level twofold, so no band's spins are split.", "Coordinates of k are in the reciprocal axes of the conventional cell.", "The remaining notes are on the crystal's structure and ground state.", "r²SCAN puts Cu's and Ag's filled d levels too high, so such a compound's gap is typically 1 to 2 eV too narrow, and can close."], "structure": {"origin_choice": 2, "cell": {"a": 7.063, "b": 9.338, "c": 10.94}, "sites": [["Ag", "8a", 0.125, 0.125, 0.125], ["Au", "8b", 0.125, 0.125, 0.625], ["F", "32h", 0.0781, 0.3621, 0.9954]], "relaxed_in": "r²SCAN", "starting_structure": "a calculated one from the Alexandria database"}, "values": {"r²SCAN_gap_without_the_coupling_eV": 1.61, "r²SCAN_gap_with_the_coupling_eV": 1.63, "valence_top_at": "near k = (0, 0.17, 0)", "conduction_bottom_at": "near k = (0.42, 0, 0)", "valence_spin_splitting_meV": 0, "valence_spin_splitting_coefficient_α_eV_Å": 0, "conduction_spin_splitting_meV": 0, "conduction_spin_splitting_coefficient_α_eV_Å": 0}, "ground_state": {"method": "r²SCAN", "program": "dft", "energy_above_hull_meV_per_atom": 41, "magnetic_order": "none"}, "notes_on_the_results": {"notes": ["Without the coupling, neither edge is a threefold level that lies clear of the other bands, so no split-off energy is given.", "The remaining notes are on the crystal's structure and ground state.", "The crystal lies 41 meV per atom above another structure of this formula, a measured one (COD 4331391) in space group I4/mcm."]}, "run_times": {"this_property": ["r²SCAN+SOC single point with band energies (12 atoms, 4×4×4 k-mesh, with a search for the band edges over many further k-points): 8 s on 16 vCPUs (AMD EPYC)."]}}